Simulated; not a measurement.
{"formula": "TiNbWZn", "space_group": "P4mm", "property": "optical response and colour of a metal", "method": {"name": "r²SCAN", "program": "dft", "known_error": "In our tests on 21 metals, its reflectance near 633 nm missed the measured one by 4 percentage points in the median, but by 19 to 28 in copper, TiN and AuAl₂, and in an earlier test by 38 in VN."}, "notes": ["The spectrum is that of independent particles, without local fields or spin–orbit coupling. The free electrons' damping isn't calculated, but taken as 0.1 eV. The transitions between bands are smeared by 0.1 eV, and their lifetimes, which would smooth peaks and dips, are left out.", "A reflectance is a flat surface's at normal incidence, and the colour is that of its mirror reflection in daylight. They and ε are means over polarisations. The film is free-standing and has that mean ε, and the sunlight is AM1.5G. The sphere is far smaller than the wavelength, and a value for a range is a mean over photon energy.", "The lowest plasmon is taken as the first energy at which ε₁ rises through zero with an ε₂ under 2, or under 5 if that zero is sharp. The strongest peak of energy loss can lie far higher. Over 8 eV ε₁ often grazes zero, so the plasmon can be many eV wide, and another zero could have counted. Its energy hasn't been tested against measurement."], "structure": {"cell": {"a": 3.263, "c": 6.053}, "sites": [["Ti", "1a", 0, 0, 0], ["Nb", "1a", 0, 0, 0.4901], ["W", "1b", 0.5, 0.5, 0.2474], ["Zn", "1b", 0.5, 0.5, 0.7557]], "relaxed_in": "r²SCAN", "starting_structure": "a calculated one from the Alexandria database"}, "values": {"unscreened_plasma_energy_of_free_electrons_eV": 3.89, "least_unscreened_plasma_energy_over_polarisations_eV": 3.55, "polarisation_of_plasmon_and_onset": "across c", "lowest_plasmon_eV": 20.2, "interband_onset_eV": null, "reflectance_percent": {"450 nm": 54, "550 nm": 54, "633 nm": 56, "650 nm": 57}, "permittivity_at_633_nm": {"ε1": 2.6, "ε2": 25}, "interband_ε2": {"0.5 eV": 58, "0.75 eV": 45, "1 eV": 32, "1.25 eV": 31, "1.5 eV": 33, "2 eV": 25, "3 eV": 20, "5 eV": 12}, "colour_CIELAB": {"L*": 79, "a*": 2, "b*": 1, "C*": 2}, "sunlight_absorbed_by_an_opaque_piece_percent": 42, "daylight_through_a_10_nm_film_percent": 19, "width_of_hyperbolic_range_eV": 0.0, "absorption_of_a_small_sphere_in_water_um2_per_um3": {"400 to 700 nm": 11, "700 to 1350 nm": 4.0}, "mean_interband_ε2_from_800_to_2500_nm": 38}, "ground_state": {"method": "r²SCAN", "program": "dft", "energy_above_hull_meV_per_atom": 68, "magnetic_order": "none"}, "notes_on_the_results": {"notes": ["The free electrons' plasma energy is 3.89 eV (4.1 across c and 3.5 along c). The plasmon is given for light polarised across c, where the crystal conducts best. That polarisation's ε₁ first rises through zero at 0.95 eV, but with an ε₂ of 38 that is too damped to count as a plasmon. The lowest zero that is sharp, or has little loss, is the plasmon at 20.20 eV.", "For light polarised across c, the ε₂ of the transitions between bands is already over 1 at 0.3 eV, the lowest energy that is looked at, so no onset is given. A clear window, in which it stays under 1 just above the plasmon, is looked for only where the plasmon lies under 5 eV.", "At 633 nm, by axis, ε is −0.50 + 25i across c and 8.7 + 26i along c. Depending on the polarisation, it reflects 58% across c and 54% along c, a contrast of 4 points.", "The absorption of a small sphere of it in water has no strong, clear peak between 0.5 and 5 eV, but rises to 45 μm² per μm³ by 5 eV. The sphere's plasmon needs ε₁ near −3.5 and a small ε₂.", "From 3.34 eV to 3.80 eV, ε₁ is negative for one polarisation and positive for another, and that is the widest of several such stretches. But to count as hyperbolic it has to be larger in size than ε₂ in both, and no such range is 0.05 eV wide. Within that stretch it comes nearest at 3.60 eV, where ε is −0.76 + 14i across c and 2.0 + 16i along c."]}, "run_times": {"this_property": ["r²SCAN single point with independent-particle optics (4 atoms, 968 k-points, 484-point k-mesh for the optics, 62 bands, k·p interpolation between the k-points): 33 s on 4 vCPUs (AMD EPYC)."]}}